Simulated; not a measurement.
{"formula": "CsErCdTe3", "space_group": "Cmcm", "property": "Bader charges", "method": {"name": "r²SCAN+rVV10, with Bader's analysis of the density", "program": "our DFT code", "known_error": "In our tests on ten compounds of lanthanides with 4f in the core, our DFT code's charge on the lanthanide was 0.03 to 0.08 e higher than VASP's, and no other element's differed by more."}, "notes": ["Sites are numbered by element in the order of the structure's list, and are given only where an element's atoms differ by 0.05 e or more.", "A Bader charge is not an oxidation state: in a salt it's usually smaller, and in an alloy it also counts how the atoms share the space.", "Our own script averages the atoms' charges, and gives any maximum of the density on a bond between two like atoms of a non-metal or metalloid to those atoms.", "The values leave out spin–orbit coupling.", "The remaining notes are on the crystal's structure and ground state.", "Er is calculated as trivalent, with its 4f electrons held in the core, so their moment and levels are left out. Its PAW file is pslibrary's, regenerated with an added f projector that was set by agreement with VASP.", "The gap in r²SCAN+rVV10 is typically 20 to 30% too narrow, by our tests.", "With spin–orbit coupling a gap in r²SCAN+rVV10 is usually too narrow, so it needn't be nearer the real one than the gap without.", "The ground state's values with spin–orbit coupling are our DFT code's without it, plus the changes that VASP finds in r²SCAN, since our DFT code can't add it with our PAW files that hold 4f electrons in the core."], "caution": "The crystal's structure or ground state is in some doubt; see the notes after the results.", "values": {"mean_charges_e": {"Cs": 0.78, "Er": 1.81, "Cd": 0.48, "Te": -1.02}, "charges_of_unlike_sites_e": {"Te1": -0.97, "Te2": -1.05}, "mean_basin_volumes_Å3": {"Cs": 39.2, "Er": 17.1, "Cd": 21.9, "Te": 46.8}}, "structure": {"cell": {"a": 4.465, "b": 16.732, "c": 11.707}, "sites": [["Cs", "4c", 0, 0.2511, 0.25], ["Er", "4a", 0, 0, 0], ["Cd", "4c", 0, 0.5416, 0.25], ["Te", "4c", 0, 0.9362, 0.25], ["Te", "8f", 0, 0.3762, 0.5435]], "relaxed_in": "r²SCAN+rVV10", "starting_structure": "a measured one from the Crystallography Open Database"}, "ground_state": {"method": "r²SCAN+rVV10", "program": "our DFT code", "energy_above_hull_meV_per_atom": 0, "magnetic_order_without_4f_moments": "none"}, "notes_on_the_results": {"notes": ["The remaining notes are on the crystal's structure and ground state.", "The ground state's band edges weren't searched for again with spin–orbit coupling, so its gap with that may be too wide."]}, "run_times": {"this_property": ["Our DFT code, r²SCAN+rVV10 single point with Bader charges (12 atoms, 120 k-points): 49 s on 4 vCPUs (AMD EPYC)."]}}